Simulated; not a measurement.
{"formula": "BiInTa2O8", "space_group": "P-1", "property": "phonon spectrum", "method": {"name": "harmonic phonons by finite displacements in r²SCAN", "program": "The DFT code for the forces and phonopy 4.13 for the interpolation, with our own scripts for the force constants and sums", "known_error": "In our tests of r²SCAN on insulators without moments, the highest optical frequency at Γ, without any longitudinal shift, was typically 1.3% from the measured one (91 crystals) and the entropy at 298 K 1.2% (62), with nine in ten within about 6 and 4%, but one soft polar mode was 30% too low."}, "notes": ["The force constants are from frozen waves at 8 distinct wavevectors, on a superlattice that is at least 10 Å across.", "The LO–TO splitting is from Born charges and ε∞ found by perturbation theory with r²SCAN.", "The sums over the modes are given whether or not the crystal survives to each temperature, and leave out anharmonicity and thermal expansion.", "An instability between the calculated wavevectors could be missed, as could a weak one to a uniform strain.", "The Debye temperature is that of a Debye spectrum with the same mean frequency, and can lie far from the usual one, which rests on the sound waves.", "The dispersion's lines are in the reciprocal axes of the conventional cell, and run from Γ up to the wave that doubles the primitive cell. A point with * is interpolated, which is least sure for the lowest branches, and can make a real mode imaginary. At ζ = 0 the longitudinal modes have their shift for that direction.", "Wavevectors q are in the reciprocal axes of the conventional cell.", "The vibrations are calculated without spin–orbit coupling, which can shift them with such heavy atoms.", "The remaining notes are on the crystal's structure and ground state.", "With spin–orbit coupling a gap in r²SCAN is usually too narrow, so it needn't be nearer the real one than the gap without."], "structure": {"cell": {"a": 5.368, "b": 7.6, "c": 7.643, "alpha": 100.68, "beta": 91.41, "gamma": 91.85}, "sites": [["Bi", "2i", 0.2477, 0.12, 0.3693], ["In", "2i", 0.2186, 0.1818, 0.8665], ["Ta", "2i", 0.2519, 0.6791, 0.8255], ["Ta", "2i", 0.2788, 0.654, 0.3196], ["O", "2i", 0.0241, 0.8347, 0.3746], ["O", "2i", 0.0694, 0.4429, 0.2918], ["O", "2i", 0.0891, 0.906, 0.8213], ["O", "2i", 0.1317, 0.6782, 0.0596], ["O", "2i", 0.3647, 0.6714, 0.5643], ["O", "2i", 0.4114, 0.4376, 0.8009], ["O", "2i", 0.4313, 0.199, 0.1037], ["O", "2i", 0.4912, 0.8877, 0.3154]], "relaxed_in": "r²SCAN", "starting_structure": "a calculated one from the Alexandria database"}, "values": {"has_imaginary_modes": false, "highest_frequency_cm-1": 875, "optical_frequencies_at_gamma_cm-1": [51, 62, 71, 80, 91, 95, 100, 105, 116, 120, 140, 146, 152, 156, 159, 161, 176, 177, 181, 190, 199, 199, 203, 211, 232, 239, 244, 256, 263, 265, 281, 283, 289, 295, 299, 321, 326, 334, 340, 346, 351, 358, 384, 389, 400, 406, 412, 414, 424, 444, 456, 466, 482, 495, 528, 582, 587, 587, 596, 607, 612, 619, 621, 656, 672, 721, 818, 851, 872], "frequencies_at_zone_boundary_cm-1": {"q = (0, 0, 1/2)": [41, 44, 55, 60, 71, 80, 87, 89, 107, 107, 118, 122, 127, 139, 140, 142, 157, 160, 168, 172, 177, 181, 185, 201, 210, 214, 220, 228, 240, 241, 251, 254, 268, 276, 285, 288, 297, 302, 319, 328, 342, 358, 358, 366, 373, 391, 395, 399, 408, 415, 429, 434, 439, 456, 485, 486, 497, 552, 583, 589, 594, 594, 621, 628, 644, 647, 669, 681, 809, 824, 848, 855], "q = (1/2, 1/2, 0)": [42, 60, 71, 75, 76, 84, 84, 89, 92, 97, 106, 110, 122, 140, 144, 152, 160, 164, 166, 173, 181, 187, 197, 201, 214, 216, 223, 237, 244, 251, 252, 268, 271, 279, 285, 296, 307, 308, 319, 323, 338, 352, 355, 359, 372, 375, 394, 398, 414, 416, 422, 425, 460, 464, 489, 490, 516, 516, 571, 585, 586, 595, 605, 617, 628, 630, 684, 704, 764, 812, 849, 870], "q = (1/2, 1/2, 1/2)": [42, 59, 65, 65, 77, 82, 89, 100, 107, 108, 121, 133, 138, 138, 146, 151, 158, 160, 171, 175, 184, 184, 195, 201, 224, 227, 231, 236, 241, 242, 249, 255, 265, 274, 283, 295, 302, 308, 317, 322, 331, 336, 358, 362, 364, 384, 392, 396, 410, 417, 431, 448, 457, 459, 488, 499, 523, 524, 564, 574, 587, 604, 620, 621, 639, 652, 679, 685, 795, 814, 843, 858], "q = (1/2, 0, 0)": [42, 69, 69, 71, 76, 78, 81, 86, 89, 96, 100, 111, 112, 115, 142, 147, 158, 162, 168, 171, 178, 189, 201, 203, 208, 213, 230, 231, 239, 241, 254, 258, 277, 278, 303, 312, 313, 316, 318, 336, 337, 343, 352, 366, 370, 389, 394, 410, 414, 416, 428, 434, 461, 468, 481, 482, 535, 544, 554, 561, 586, 586, 609, 612, 624, 640, 673, 711, 765, 814, 848, 871], "q = (1/2, 0, 1/2)": [44, 64, 69, 70, 77, 83, 88, 90, 98, 99, 105, 109, 127, 137, 138, 145, 159, 165, 175, 183, 184, 191, 194, 196, 212, 212, 217, 224, 231, 253, 259, 263, 271, 283, 290, 295, 302, 315, 315, 333, 339, 341, 356, 362, 373, 382, 391, 400, 422, 424, 437, 445, 466, 470, 476, 491, 535, 550, 554, 572, 578, 596, 603, 615, 634, 654, 676, 694, 795, 816, 844, 857], "q = (0, 1/2, 0)": [44, 50, 57, 59, 78, 83, 85, 86, 91, 105, 107, 111, 121, 124, 140, 150, 154, 165, 170, 178, 184, 186, 187, 195, 210, 215, 218, 233, 233, 238, 251, 268, 280, 289, 295, 302, 303, 311, 324, 335, 336, 337, 344, 351, 364, 370, 401, 402, 414, 417, 425, 435, 459, 467, 491, 494, 514, 540, 560, 580, 591, 598, 616, 624, 637, 652, 675, 714, 717, 837, 851, 874], "q = (0, 1/2, 1/2)": [56, 57, 62, 70, 72, 85, 85, 93, 108, 119, 126, 127, 128, 129, 148, 152, 152, 154, 167, 168, 169, 173, 188, 198, 218, 219, 227, 230, 236, 243, 248, 257, 263, 269, 288, 290, 293, 306, 323, 330, 345, 348, 357, 369, 374, 386, 389, 399, 403, 420, 444, 446, 465, 468, 484, 489, 523, 538, 556, 562, 612, 616, 624, 637, 638, 644, 667, 679, 791, 819, 854, 860]}, "dispersion_cm-1": {"(ζ, 0, 0)": {"ζ = 0": [0, 0, 0, 51, 62, 79, 80, 91, 95, 105, 113, 116, 120, 142, 146, 152, 156, 161, 163, 176, 177, 182, 190, 199, 203, 205, 221, 234, 239, 244, 262, 263, 269, 283, 287, 291, 297, 321, 326, 331, 340, 346, 351, 358, 374, 386, 389, 400, 411, 414, 424, 444, 446, 464, 479, 482, 528, 534, 582, 587, 587, 604, 611, 616, 621, 656, 665, 721, 739, 826, 851, 872], "ζ = 1/4*": [37, 46, 55, 71, 75, 77, 80, 86, 93, 96, 103, 112, 119, 127, 135, 149, 155, 164, 168, 170, 176, 185, 195, 204, 212, 218, 222, 231, 239, 250, 257, 265, 275, 282, 284, 296, 309, 317, 325, 328, 338, 345, 356, 364, 374, 383, 394, 404, 412, 417, 420, 441, 453, 470, 473, 484, 529, 539, 562, 572, 588, 596, 610, 615, 624, 649, 672, 712, 755, 821, 849, 873], "ζ = 1/2": [42, 69, 69, 71, 76, 78, 81, 86, 89, 96, 100, 111, 112, 115, 142, 147, 158, 162, 168, 171, 178, 189, 201, 203, 208, 213, 230, 231, 239, 241, 254, 258, 277, 278, 303, 312, 313, 316, 318, 336, 337, 343, 352, 366, 370, 389, 394, 410, 414, 416, 428, 434, 461, 468, 481, 482, 535, 544, 554, 561, 586, 586, 609, 612, 624, 640, 673, 711, 765, 814, 848, 871]}, "(0, ζ, 0)": {"ζ = 0": [0, 0, 0, 51, 62, 78, 80, 91, 95, 100, 106, 116, 120, 146, 149, 156, 156, 161, 164, 176, 177, 185, 192, 199, 199, 203, 220, 236, 239, 244, 256, 263, 280, 283, 283, 295, 297, 321, 324, 326, 334, 340, 351, 358, 360, 389, 392, 400, 412, 414, 424, 428, 444, 458, 482, 494, 528, 572, 582, 587, 587, 596, 611, 617, 621, 656, 671, 712, 721, 839, 852, 872], "ζ = 1/4*": [27, 32, 53, 59, 68, 78, 79, 86, 90, 99, 106, 116, 122, 137, 144, 151, 156, 164, 168, 176, 179, 188, 190, 197, 205, 208, 220, 235, 235, 238, 257, 267, 279, 287, 289, 295, 302, 318, 324, 328, 335, 338, 348, 355, 364, 379, 391, 407, 414, 416, 422, 432, 447, 462, 485, 494, 526, 555, 566, 582, 590, 604, 610, 621, 630, 654, 673, 713, 720, 838, 851, 873], "ζ = 1/2": [44, 50, 57, 59, 78, 83, 85, 86, 91, 105, 107, 111, 121, 124, 140, 150, 154, 165, 170, 178, 184, 186, 187, 195, 210, 215, 218, 233, 233, 238, 251, 268, 280, 289, 295, 302, 303, 311, 324, 335, 336, 337, 344, 351, 364, 370, 401, 402, 414, 417, 425, 435, 459, 467, 491, 494, 514, 540, 560, 580, 591, 598, 616, 624, 637, 652, 675, 714, 717, 837, 851, 874]}, "(0, 0, ζ)": {"ζ = 0": [0, 0, 0, 51, 62, 71, 80, 91, 95, 100, 106, 116, 120, 140, 146, 156, 156, 161, 163, 177, 181, 183, 191, 199, 203, 208, 219, 239, 244, 250, 256, 263, 265, 283, 285, 295, 296, 309, 321, 326, 340, 345, 351, 358, 380, 389, 395, 400, 412, 414, 420, 424, 444, 461, 482, 492, 511, 528, 582, 587, 595, 601, 611, 618, 621, 656, 668, 721, 771, 818, 852, 872], "ζ = 1/4*": [26, 31, 49, 56, 71, 73, 83, 87, 95, 105, 113, 115, 122, 139, 142, 150, 157, 160, 165, 174, 181, 184, 190, 197, 205, 213, 216, 233, 242, 248, 255, 260, 267, 280, 281, 289, 298, 306, 320, 326, 343, 351, 357, 366, 377, 380, 396, 403, 408, 416, 424, 426, 445, 458, 483, 490, 502, 543, 581, 589, 594, 598, 617, 623, 629, 654, 666, 702, 790, 822, 848, 867], "ζ = 1/2": [41, 44, 55, 60, 71, 80, 87, 89, 107, 107, 118, 122, 127, 139, 140, 142, 157, 160, 168, 172, 177, 181, 185, 201, 210, 214, 220, 228, 240, 241, 251, 254, 268, 276, 285, 288, 297, 302, 319, 328, 342, 358, 358, 366, 373, 391, 395, 399, 408, 415, 429, 434, 439, 456, 485, 486, 497, 552, 583, 589, 594, 594, 621, 628, 644, 647, 669, 681, 809, 824, 848, 855]}}, "density_of_states": {"bin_width_cm-1": 50, "percent_of_modes": [2, 11, 9, 11, 9, 9, 8, 8, 7, 5, 3, 5, 6, 3, 1, 1, 3, 2]}, "mean_frequency_cm-1": 338, "mean_frequency_by_element_cm-1": {"Bi": 98, "In": 167, "Ta": 177, "O": 430}, "debye_temperature_of_the_mean_frequency_K": 649, "widest_gap_cm-1": 0, "zero_point_energy_meV_per_atom": 62.9, "vibrational_free_energy_meV_per_atom": {"50 K": 63, "100 K": 61, "200 K": 50, "298 K": 31, "600 K": -63, "1000 K": -243}, "vibrational_entropy_J_per_K_mol_atoms": {"50 K": 1.9, "100 K": 6.2, "200 K": 14.7, "298 K": 21.8, "600 K": 36.9, "1000 K": 49.1}, "isochoric_heat_capacity_J_per_K_mol_atoms": {"50 K": 3.8, "100 K": 8.9, "200 K": 15.9, "298 K": 19.5, "600 K": 23.2, "1000 K": 24.3}, "isochoric_specific_heat_at_298_K_J_per_g_K": 0.287, "mean_on_site_force_constant_N_per_m": {"Bi": 179, "In": 242, "Ta": 485, "O": 209}, "rms_displacement_along_one_axis_at_298_K_Å": {"Bi": 0.083, "In": 0.068, "Ta": 0.059, "O": 0.082}, "rms_displacement_along_one_axis_at_0_K_Å": {"Bi": 0.032, "In": 0.033, "Ta": 0.027, "O": 0.056}, "rms_displacement_by_axis_at_298_K_Å": {"Bi": {"a": 0.08, "b": 0.082, "c": 0.092}, "In": {"a": 0.063, "b": 0.074, "c": 0.069}, "Ta": {"a": 0.058, "b": 0.061, "c": 0.059}, "O": {"a": 0.08, "b": 0.082, "c": 0.084}}}, "ground_state": {"method": "r²SCAN", "program": "dft", "energy_above_hull_meV_per_atom": 29, "magnetic_order": "none"}, "notes_on_the_results": {"notes": ["The optical frequencies at Γ are without the shift of the longitudinal modes, which takes none above the highest.", "The zone's boundary is listed only where a wave doubles the cell. The softest mode there has 50% of its kinetic energy on Bi, 33% on Ta and 11% on In, and moves the atoms mostly along b. Bi moves furthest.", "The spectrum has no gap wider than 6 cm⁻¹.", "The remaining notes are on the crystal's structure and ground state.", "Without spin–orbit coupling, a wide gap in r²SCAN of an oxide of Bi is typically within about 10% of the measured edge of absorption."]}, "run_times": {"this_property": ["r²SCAN single point, 334 runs: from 7 s (24 atoms, 48 k-points) to 1.8 min (48 atoms, 24 k-points) on 16 vCPUs, summing to 3.1 h.", "r²SCAN DFPT permittivity and Born charges with their ground state (24 atoms, 36 k-points, further k-points of its own for the field's response): 18 s on 16 vCPUs (AMD EPYC).", "phonopy, phonon spectrum and thermal properties from given force constants (24 atoms): 13 s on 4 vCPUs (AMD EPYC).", "phonopy, phonon density of states from given force constants (24 atoms): 6 s on 4 vCPUs (AMD EPYC).", "phonopy, phonon dispersion from given force constants (24 atoms): 2 s on 4 vCPUs (AMD EPYC).", "Together these used 50 vCPU-hours."]}}